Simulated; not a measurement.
{"formula": "BaLa2MgO5", "space_group": "Immm", "property": "band gap under pressure", "method": {"name": "r²SCAN, from cells of slightly less and more volume with the shape and atoms relaxed, at 0 K", "program": "dft", "known_error": "In our tests of r²SCAN on nine mostly stiff crystals without moments, the gap's dE/d ln V was on average 1.0 eV from the measured one and its dE/dP 7 meV per GPa, though a soft crystal's error per GPa can be many times that."}, "notes": ["The remaining notes are on the crystal's structure and ground state.", "The gap in r²SCAN is typically 20 to 30% too narrow, by our tests."], "structure": {"cell": {"a": 3.89, "b": 6.054, "c": 11.904}, "sites": [["Ba", "2a", 0, 0, 0], ["La", "4j", 0.5, 0, 0.2959], ["Mg", "2c", 0.5, 0.5, 0], ["O", "2d", 0.5, 0, 0.5], ["O", "8l", 0, 0.241, 0.3584]], "relaxed_in": "r²SCAN", "starting_structure": "a calculated one, made by putting other elements into a structure from the Materials Project or the Crystallography Open Database and relaxing it with the learned potential PET-OMat"}, "values": {"gap_slope_with_pressure_meV_per_GPa": -13.3, "gap_slope_with_log_volume_eV": 1.54, "least_direct_gap_slope_with_log_volume_eV": 1.1, "hydrostatic_bulk_modulus_GPa": 116}, "ground_state": {"method": "r²SCAN", "program": "dft", "energy_above_hull_meV_per_atom": 20, "band_gap_eV": 3.04, "magnetic_order": "none"}, "notes_on_the_results": {"notes": ["With 2% less and more volume (steps of 0.02 in ln V), and the shape and atoms relaxed, the pressure changes by +2.42 and −2.22 GPa, which is a bulk modulus of 116 GPa. Each 1% of volume changes a by 0.31%, b by 0.37% and c by 0.32%.", "The r²SCAN gap changes by −33 meV when squeezed and by +29 meV when stretched, so dE/d ln V is 1.54 eV and dE/dP is −13.3 meV per GPa.", "The least direct gap changes by −24 meV when squeezed and by +20 meV when stretched, so its dE/d ln V is 1.10 eV and its dE/dP is −9.5 meV per GPa."]}, "run_times": {"this_property": ["r²SCAN relaxation in a fixed cell, 6 runs (9 atoms, 288 k-points): from 8 s (1 step) to 14 s (4 steps) on 16 vCPUs (AMD EPYC), summing to 61 s.", "r²SCAN single point with band energies, 3 runs (9 atoms, 64 k-points, bands at 32 k-points): 9 to 10 s each on 4 vCPUs (AMD EPYC), summing to 28 s.", "Together these used 18 vCPU-minutes."]}}